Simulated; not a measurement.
{"material": "amorphous La₀.₈Ba₀.₂O₁.₄ on SiGe", "family": "amorphous insulators on silicon, germanium and other cubic channels", "design": {"channel": "SiGe", "host": "La", "guest": "Ba", "share": 0.2, "nitrogen": 0}, "what": "band alignment of amorphous La₀.₈Ba₀.₂O₁.₄ and SiGe(001), as the mean of 10 stacks", "method": "A stack is periodic, with two abrupt interfaces on SiGe(001), and has no native oxide, interlayer, hydrogen or fixed charge. The insulator has just enough extra anions to take the electrons of the faces' cut bonds. The channel is an unstrained, ordered cell of eight atoms, and not a random alloy. The insulator was melted and quenched between the faces by the learned potential PET-MAD, with every mass set to 25 u, under restraints that keep the channel whole, its back bonds free of anions, the anions apart and the film unpolarised. Then r²SCAN relaxed it for up to about eight steps at one k-point, with the channel's inner planes held, and lined up the two sides by the potentials at their atoms. The insulator's edges are medians over 6 cells of the glass alone, which PET-MAD quenched and r²SCAN relaxed. They are from PBE0 with 1/ε∞ of exact exchange, in one snapshot of PET-MAD's zero-point and 300 K vibrations. The channel's edges are HSE06's at r²SCAN's lattice, with the valence edge raised as spin–orbit coupling raises r²SCAN's. The code is our DFT code, but for the channel's lattice and spin–orbit shift and the glass's ε∞, which are VASP's. The optical permittivity is from r²SCAN in VASP.", "check_against_measurements": {"summary": "This method failed its check, against internal photoemission from one group on 12 channels and photoemission from seven groups on silicon. Between channels, a change in the insulator's conduction edge over the channel's valence edge was 0.68 eV off (root mean square), where 0.5 was allowed and predicting no change gives 0.70. A change of insulator was 0.69 eV off for electrons, against 0.64, and 0.87 for holes, against 0.92. Without silica, both were about twice as far off as predicting no change. Against internal photoemission, the conduction edges of insulators other than silica lay 0.5 eV too low on silicon, on average, and 0.5 eV too high on germanium. Barriers for holes were 0.7 eV too high on average, and Al₂O₃'s and HfO₂'s on silicon 0.9 to 2.3 eV too high. Nine of the alloy channels weren't compared, SiGe among them. The channel's gap, which the barrier for electrons subtracts, is unchecked, as are the density, the permittivity and the bonds.", "properties": {}}, "caveats": ["The potential feels no long-range field, and it sets where the ions near the interface end up, and so the interface's dipole. Melting eight pairs again in r²SCAN moved their mean barriers by up to 0.7 eV, and the standard errors leave that out.", "A stack has a gap if r²SCAN gives it over 0.3 eV at its one k-point. The others are averaged in, and the mean is unsound if they are the majority.", "By our own rule, a cell is partly crystallised if its cations' strongest Bragg peak is over half a perfect crystal's. Glassy ones have 0.15 to 0.4 of it, and some lie between.", "The hybrid's gaps of these glasses can miss those of real films by about 2 eV either way. Silica's is 9.9 eV against a measured 8.9 (Afanas'ev and Stesmans, 2000)."], "percent_of_stacks_with_a_gap": 100.0, "channel_gap_ev": 0.881, "values": {"electron_barrier_ev": 1.757, "hole_barrier_ev": 2.113, "insulator_gap_ev": 4.751, "density_g_cm3": 5.577, "optical_permittivity": 3.886}, "standard_errors_of_sampling": {"electron_barrier_ev": 0.123, "hole_barrier_ev": 0.101, "insulator_gap_ev": 0.078, "density_g_cm3": 0.058, "optical_permittivity": 0.044}, "standard_deviation_between_stacks_ev": 0.3, "with_the_glass_edges_from": {"r2scan": {"electron_barrier_ev": 1.186, "hole_barrier_ev": 1.155}, "hse06": {"electron_barrier_ev": 1.464, "hole_barrier_ev": 1.814}, "dielectric_dependent_pbe0_at_rest": {"electron_barrier_ev": 1.831, "hole_barrier_ev": 2.241}}, "partly_crystallised_but_counted_with_the_rest": {"stacks": "1 of 10", "cells_of_the_glass": "0 of 6"}, "definitions": "The barrier for holes is the channel's valence edge less the insulator's, and that for electrons is the insulator's conduction edge less the channel's. By our own rule, the glass's valence edge passes over one filled level for every 20 anions, which in oxides usually puts it 0.2 to 0.7 eV under the highest, and with nitrogen can put it further. Its conduction edge passes over up to as many empty levels that are spread over fewer than ten atoms.", "run_times": ["r²SCAN and HSE06 on the channel's crystal in our DFT code (8 atoms): 40 s on 16 vCPUs (AMD EPYC).", "melt, quench and vibrations of the glass with PET-MAD, 6 runs (96 atoms): 1,049 to 1,125 s each on 4 vCPUs (Intel Xeon).", "r²SCAN relaxation of the glass in our DFT code, 6 runs (96 atoms): 147 to 1,349 s each on 16 vCPUs (AMD EPYC, Intel Xeon).", "levels of the glass in our DFT code, once with HSE06 and twice with dielectric-dependent PBE0, 6 runs (96 atoms): 417 to 1,288 s each on 16 vCPUs (AMD EPYC, Intel Xeon).", "melt and quench of the insulator on the channel with PET-MAD, 10 runs (212 atoms): 478 to 1,056 s each on 16 vCPUs (AMD EPYC, Intel Xeon).", "r²SCAN relaxation of the stack in our DFT code, 10 runs (212 atoms): 218 to 585 s each on 16 vCPUs (AMD EPYC, Intel Xeon)."]}